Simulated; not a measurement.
{"formula": "GdInO3", "space_group": "P6_3cm", "property": "electronic permittivity and Born charges", "method": {"name": "HSE06 perturbation theory, with the ions held, on the structure from r²SCAN, in its magnetic order", "program": "dft", "known_error": "In our tests of HSE06 on 15 magnetic insulators, beside four in which it gave no value or didn't finish, the electronic permittivity was typically 6% from the measured one, and no crystal's mean error was much over 10%, except in two compounds of Eu, whose values were 20 and 51% too high."}, "notes": ["The indices and the reflectance, at normal incidence, hold well below the gap and above the vibrations, and the polarisability is by Clausius and Mossotti's relation. A single permittivity is a mean over directions, and the single index and the reflectance follow from the mean electronic permittivity. The principal indices are listed lowest first, and the birefringence is their spread.", "Tensors have x along a and y in the plane of a and b, and a Born tensor is that of the atom at its site's listed position, with a row for each direction of the field. An element's sites are numbered in the structure's order.", "The structure's stability wasn't tested in HSE06.", "The remaining notes are on the crystal's structure and ground state.", "The gap of an oxide of Zn, Cd, In or tetravalent Sn in r²SCAN is often half the real one.", "r²SCAN can choose the wrong magnetic order, or give one to a crystal that really has none."], "caution": "The crystal's structure or ground state is in some doubt; see the notes after the results.", "values": {"electronic_permittivity": 3.9, "refractive_index": 1.97, "principal_refractive_indices": [1.967, 1.967, 1.989], "birefringence": 0.022, "reflectance_below_the_gap": 0.107, "electronic_polarisability_Å3_per_formula_unit": 8.45, "electronic_permittivity_tensor": [[3.87, 0, 0], [0, 3.87, 0], [0, 0, 3.96]], "born_charges_e": [{"site": "Gd1", "mean": 3.82, "tensor": [[3.98, 0, 0], [0, 3.98, 0], [0, 0, 3.51]]}, {"site": "Gd2", "mean": 3.84, "tensor": [[4.05, 0.07, 0], [-0.07, 4.05, 0], [0, 0, 3.42]]}, {"site": "In", "mean": 3.14, "tensor": [[2.93, 0, -0.16], [0, 2.94, 0], [-0.06, 0, 3.54]]}, {"site": "O1", "mean": -2.22, "tensor": [[-2.27, 0, 0], [0, -2.27, 0], [0, 0, -2.12]]}, {"site": "O2", "mean": -2.2, "tensor": [[-2.29, -0.01, 0], [0.01, -2.29, 0], [0, 0, -2.03]]}, {"site": "O3", "mean": -2.4, "tensor": [[-2.4, 0, -0.22], [0, -2.38, 0], [-0.15, 0, -2.42]]}, {"site": "O4", "mean": -2.36, "tensor": [[-2.26, 0, -0.19], [0, -2.31, 0], [-0.12, 0, -2.52]]}]}, "structure": {"cell": {"a": 6.358, "c": 12.344}, "sites": [["Gd", "2a", 0, 0, 0], ["Gd", "4b", "1/3", "2/3", 0.0364], ["In", "6c", 0.3336, 0, 0.2709], ["O", "2a", 0, 0, 0.3], ["O", "4b", "1/3", "2/3", 0.2453], ["O", "6c", 0.3065, 0, 0.1011], ["O", "6c", 0.3609, 0, 0.4392]], "relaxed_in": "r²SCAN", "starting_structure": "a measured one from the Crystallography Open Database"}, "ground_state": {"method": "r²SCAN", "program": "dft", "energy_above_hull_meV_per_atom": 0, "magnetic_order": "ferrimagnetic", "kind_of_order_is_decided_in_this_method": false}, "notes_on_the_results": {"notes": ["The remaining notes are on the crystal's structure and ground state.", "Learned potentials relaxed some other structures of this formula and put them higher, and DFT didn't calculate them, so one may still be lower.", "The magnetic order is undecided, since the lowest states are too close to rank with confidence.", "The gap depends on the order: in r²SCAN and on the same k-points, another state, with opposed spins and no net moment, has a gap that is 0.11 eV wider."]}, "run_times": {"this_property": ["HSE06 single point (30 atoms, 18 k-points, spin-polarised): 7.0 min on 16 vCPUs (AMD EPYC).", "HSE06 DFPT permittivity and Born charges with their ground state (30 atoms, 18 k-points, spin-polarised): 16 min on 16 vCPUs (AMD EPYC).", "Together these used 6.2 vCPU-hours."]}}